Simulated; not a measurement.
{"formula": "Sc4MgZn", "space_group": "P4/mmm", "property": "a calculation that gave no result", "of": {"calculation": "magnetocrystalline anisotropy", "settings": {"functional": "r2SCAN", "self-consistent": false}}, "method": {"name": "magnetocrystalline anisotropy, for the crystal as relaxed in r²SCAN", "program": "dft"}, "notes": ["The remaining notes are on the crystal's structure and ground state.", "r²SCAN can give a metal moments that are too large, or that the real one lacks, and can choose the wrong order."], "caution": "The crystal's structure or ground state is in some doubt; see the notes after the results.", "structure": {"cell": {"a": 3.308, "c": 12.307}, "sites": [["Sc", "2g", 0, 0, 0.3614], ["Sc", "2h", 0.5, 0.5, 0.1794], ["Mg", "1a", 0, 0, 0], ["Zn", "1d", 0.5, 0.5, 0.5]], "relaxed_in": "r²SCAN", "starting_structure": "a calculated one from the Alexandria database"}, "ground_state": {"method": "r²SCAN", "program": "dft", "energy_above_hull_meV_per_atom": 26, "magnetic_order": "antiferromagnetic", "kind_of_order_is_decided_in_this_method": false}, "notes_on_the_results": {"notes": ["The anisotropy is not settled, since the spins' response to spin–orbit coupling could not be solved.", "The remaining notes are on the crystal's structure and ground state.", "The magnetic order is undecided, since the lowest states are too close to rank with confidence."]}, "run_times": {"this_calculation": ["r²SCAN single point with force-theorem magnetic anisotropy, stopped by an error (12 atoms, 162 k-points, spin-polarised): 32 s on 16 vCPUs (AMD EPYC)."]}}